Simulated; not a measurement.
{"property": "formation energy and charge levels of a defect in a 2D semiconductor or insulator", "host": "monolayer MoS₂ (2H)", "formula": "MoS2", "defect": "Hf on a site of S", "symbol": "Hf_S", "series": ["Atoms on a site of S, in monolayer MoS₂, with what is put in changing", "Monolayers with Hf on the site of an anion, with the host changing"], "method": "Plane-wave PAW DFT in our DFT code, on a free-standing monolayer that repeats only in its plane, with no symmetry and no vibrations. r²SCAN+rVV10 made 77 rough relaxations in a cell of 48 sites at one k-point, from different sites, remade bonds, random moves and net spins, and from the lowest neutral shapes among 120 relaxations in the learned potential PET-MAD and in another. r²SCAN+rVV10 relaxed the lowest few at each charge in the main cell of 108 sites at Γ, and HSE06, which has no dispersion here, relaxed the lowest few of those, and each charge's shape at the next. r²SCAN+rVV10 also tried HSE06's lowest. rev-vdW-DF2 relaxed only r²SCAN+rVV10's lowest, or failing that HSE06's. Each of these three functionals has its own lattice, which is held. Forces were brought under 0.025 eV/Å. The charges from −2 to +2 were tried. The screened hybrid is a single point on HSE06's structure. It is r²SCAN with a share of exact exchange that follows the sheet's calculated screening, from 6% at short range to 100% at long range. Spin–orbit coupling is only in the values that name it, which are single points with any moment along the normal. Each listed charge's lowest state in the main cell was tested by our DFT code's search for lower electronic states. A charged cell is corrected to a lone defect by our own form of the dielectric-slab correction (after Komsa and others, Phys. Rev. X 4, 031044), with r²SCAN+rVV10's static polarisabilities and the far atoms' potentials.", "lab_check_and_known_error": "This kind missed its lab check for levels, sites and ionisation energies, and passed it for the type of doping. The levels were measured by tunnelling in Mo and W dichalcogenides on substrates, while these sheets are free, and are themselves uncertain by 0.1 to 0.35 eV. With spin–orbit shifts added, HSE06's one-electron levels missed 21 measured depths by 0.30 eV on average (14% of the gap, against a mark of 10%), mostly by being shallower, and ordered 87% of clearly different pairs rightly. Its charge transition levels missed 12 by 0.29 eV (15%), the screened hybrid's by 0.27 (14%), and both ordered only 55% rightly. HSE06 had the measured type of doping in 24 of 26 cases, and the site, shape or spin in 10 of 14, some of them measured on thicker crystals, and two hosts' ionisation energies missed by 3% on average. Before doubtful measurements were set aside those were 25 of 29, 10 of 15 and, for three hosts, 6%. No formation energy was checked against a measurement. In r²SCAN+rVV10, and mostly in Mo and W dichalcogenides, a cell about twice as large moved formation energies and levels by 0.02 eV on average (under 1% of the mean energy or gap), though a shallow carrier's can move by 0.2. In that functional VASP repeated 49 formation energies to 0.02 eV on average (0.7% of their mean size), and 99 levels to under 0.01 eV (0.3% of the gap). In 59 cases from across this kind, a search with three times the starts found an HSE06 state that was over 0.1 eV lower (4% of a typical gap) at 10 of 195 charges, by up to 0.85 eV, though at none in a Mo or W dichalcogenide.", "definitions": "A defect counts as named while its guests stay near their sites and no other atom leaves its own by most of a bond. Other defects of the same atoms, such as swaps, weren't searched in full. Charge transition levels are thermodynamic, between the lowest shapes and spins found at each charge, and include the weakly screened energy of charging a sheet in vacuum. Of the band gaps, only the screened hybrid's and G₀W₀'s have that energy too, so a level just beyond another method's edge (a negative depth) can be inside a free sheet's gap. The screened hybrid's depths can be a few tenths of an eV too large, as its gap is mostly wider than G₀W₀'s and lacks spin–orbit coupling. A substrate or a dielectric would narrow the gap, and make donors and acceptors shallower. A carrier spreads over the cell if its mean weight on the outer half of the atoms is over 60% of that on all. A charge that is only such a carrier isn't counted, and a method that doesn't hold a charge has no value for its levels. A defect that is positive at mid-gap acts as a donor, and one that is negative as an acceptor, while a neutral one may still be a deep trap. There two charges are given where a level lies within 0.1 eV, and a neutral defect's spread carrier counts as given up. The screening length is 2π times the in-plane polarisability. One-electron levels are Kohn–Sham eigenvalues above that method's valence band, aligned by the far atoms with no charge correction. They're among the ten bands on either side of the last filled one, less those that spread over the cell. Without spin or spin–orbit coupling each holds two electrons. HSE06's solid reservoirs have r²SCAN+rVV10's cells, which are scaled to its own minimum unless they hold layers, chains or molecules. In a limit that is rich in one of the host's elements, the monolayer sets the other's, and no further compound is considered. A method in which the monolayer is unstable against its elements has no such limits. Heights count from the bent sheet, and nearest atoms are in Å from the defect's middle, with z along the normal. Moments are Hirshfeld's. A small v is a vacancy.", "notes": ["In HSE06 the level to the charge +2 lies well inside the valence band, and isn't listed.", "At the charge -2, r²SCAN+rVV10 didn't hold a further electron at the defect.", "In the screened hybrid the charge -1 is stable over less than 0.15 eV, which is within the method's error."], "host_values": {"lattice_constants_Å": {"HSE06": [3.15], "r²SCAN+rVV10": [3.172], "rev-vdW-DF2": [3.17]}, "bonds_in_HSE06_Å": {"Mo–S": [2.39]}, "band_gap_eV": {"HSE06": 2.22, "screened hybrid": 2.75, "r²SCAN+rVV10": 1.77, "rev-vdW-DF2": 1.73, "r²SCAN+rVV10 with spin–orbit coupling": 1.73, "G₀W₀ from r²SCAN, on HSE06's structure": 2.49}, "valence_band_from_the_vacuum_eV": {"HSE06": -6.38, "screened hybrid": -6.66, "r²SCAN+rVV10": -6.16, "rev-vdW-DF2": -6.16, "r²SCAN+rVV10 with spin–orbit coupling": -6.12}, "static_screening_length_in_r²SCAN+rVV10_Å": 42.2, "formation_energy_eV_per_formula_unit": {"HSE06": -2.92, "r²SCAN+rVV10": -2.78, "rev-vdW-DF2": -2.68}}, "formation_energy_when_neutral_eV": {"from hcp Hf and α-S": {"HSE06": 2.59, "r²SCAN+rVV10": 2.79, "rev-vdW-DF2": 2.71}, "on the two limits": "They are lower bounds, since a guest's own compounds with the host's elements may form first, which can raise them by several eV.", "Mo-rich, with Hf from hcp Hf": {"HSE06": 1.13, "r²SCAN+rVV10": 1.4, "rev-vdW-DF2": 1.37}, "S-rich, with Hf from hcp Hf": {"HSE06": 2.59, "r²SCAN+rVV10": 2.79, "rev-vdW-DF2": 2.71}}, "charge_with_the_Fermi_level_at_mid_gap": {"HSE06": "0", "screened hybrid": "0", "r²SCAN+rVV10": "0", "rev-vdW-DF2": "0"}, "charges_stable_within_the_gap": {"HSE06": [1, 0], "screened hybrid": [1, 0, -1]}, "charge_transition_levels": [{"transition": "(+1/0)", "from_the_vacuum_eV": {"HSE06": -5.99, "screened hybrid": -5.96, "r²SCAN+rVV10": -5.96, "rev-vdW-DF2": -6.03, "r²SCAN+rVV10 with spin–orbit coupling": -5.96}, "above_the_valence_band_eV": {"HSE06": 0.39, "screened hybrid": 0.7, "r²SCAN+rVV10": 0.2, "rev-vdW-DF2": 0.13, "r²SCAN+rVV10 with spin–orbit coupling": 0.16}, "below_the_conduction_band_eV": {"HSE06": 1.83, "screened hybrid": 2.06, "r²SCAN+rVV10": 1.57, "rev-vdW-DF2": 1.6, "r²SCAN+rVV10 with spin–orbit coupling": 1.57}}, {"transition": "(0/-1)", "from_the_vacuum_eV": {"HSE06": -3.92, "screened hybrid": -3.93}, "above_the_valence_band_eV": {"HSE06": 2.46, "screened hybrid": 2.73}, "below_the_conduction_band_eV": {"HSE06": -0.24, "screened hybrid": 0.02}}], "agreement_of_the_methods": "HSE06, r²SCAN+rVV10 and rev-vdW-DF2 agree on the sign of the formation energy from the elements, and span 0.20 eV, or 7% of the largest. HSE06, screened hybrid, r²SCAN+rVV10 and rev-vdW-DF2 agree on its charge at mid-gap. From the vacuum, the 4 functionals' (+1/0) levels span 0.07 eV, or 3% of HSE06's gap. From the vacuum, the 2 functionals' (0/-1) levels span 0.01 eV, or 0% of HSE06's gap.", "states": [{"charge": 1, "method": "HSE06", "net_spin_μB": 1, "structure": "One Hf lies 0.39 Å outwards and 0.52 Å sideways from a site of S, with 4 S at 2.61 (×2), 3.10 and 3.12 Å and 4 Mo at 2.65 (×2), 3.02 and 3.65 Å.", "largest_moments_μB": ["Mo 0.48", "Hf 0.24"], "Bader_charges_e": ["Hf +1.50"], "one_electron_levels_in_the_gap_eV": {"HSE06": ["0.10: up, filled, 65% on Mo, 26% on S, 8% on Hf", "2.16: up, empty, 65% on Mo, 26% on S, 9% on Hf", "1.10: down, empty, 53% on Mo, 26% on S, 21% on Hf"], "r²SCAN+rVV10 with spin–orbit coupling": ["0.08: filled", "0.63: empty", "1.62 (×2): empty", "1.66: empty"]}, "charge_correction_eV": 0.86, "nearest_atoms": ["Hf 0.00 0.00 1.83", "Mo -1.98 1.13 -0.15", "Mo -0.47 -1.58 -0.25", "Mo 1.13 1.19 -0.25", "S 2.58 0.25 1.49", "S 1.06 -2.37 1.50", "S -1.96 2.90 1.47", "S 1.06 2.89 1.44", "S -3.49 0.24 1.47", "S -1.98 -2.37 1.44", "S -0.46 0.26 -1.77", "Mo 2.68 -1.56 -0.09"]}, {"charge": 0, "method": "HSE06", "net_spin_μB": 0, "structure": "One Hf lies 0.31 Å outwards from a site of S, with 3 Mo at 2.69 Å and 6 S at 3.02 (×3) and 3.03 (×3) Å. The sheet bends by 0.1 Å across the cell.", "Bader_charges_e": ["Hf +1.44"], "one_electron_levels_in_the_gap_eV": {"HSE06": ["0.26 (×2): filled, 60% on Mo, 25% on S, 15% on Hf"], "r²SCAN+rVV10 with spin–orbit coupling": ["0.22 (×2): filled", "0.30 (×2): filled"]}, "nearest_atoms": ["Hf 0.00 0.00 1.72", "Mo 1.58 0.92 -0.26", "Mo -1.56 0.92 -0.26", "Mo 0.01 -1.80 -0.27", "S -1.51 -2.59 1.43", "S 1.52 -2.59 1.43", "S 1.50 2.62 1.43", "S -3.00 0.00 1.43", "S -1.49 2.63 1.43", "S 3.02 0.00 1.43", "S 0.01 0.01 -1.82"]}, {"charge": -1, "method": "HSE06", "net_spin_μB": 1, "structure": "One Hf lies 0.35 Å outwards and 0.36 Å sideways from a site of S, with 5 S at 2.57, 2.72, 2.99, 3.18 and 3.31 Å and 4 Mo at 2.64, 2.69, 2.88 and 3.75 Å.", "largest_moments_μB": ["Mo 0.62", "Mo 0.10", "S 0.08", "Hf 0.07", "Mo -0.06"], "Bader_charges_e": ["Hf +1.46"], "one_electron_levels_in_the_gap_eV": {"HSE06": ["0.29: up, filled, 58% on Mo, 26% on S, 16% on Hf", "0.55: up, filled, 56% on Mo, 26% on S, 18% on Hf", "1.44: up, filled, 60% on Mo, 34% on S, 6% on Hf", "0.04: down, filled, 60% on Mo, 38% on S", "0.30: down, filled, 58% on Mo, 26% on S, 16% on Hf", "0.61: down, filled, 58% on Mo, 25% on S, 17% on Hf"]}, "charge_correction_eV": 0.66, "nearest_atoms": ["Hf 0.00 0.00 1.78", "Mo 1.79 1.14 -0.17", "Mo -1.34 1.17 -0.23", "S -2.55 0.21 1.62", "Mo 0.25 -1.61 -0.28", "S -1.24 -2.39 1.46", "S 1.78 -2.37 1.41", "S 3.29 0.23 1.47", "S 1.76 2.89 1.46", "S -1.25 2.90 1.42", "S 0.25 0.25 -1.77"]}], "lowest_neutral_shapes_of_the_search": [{"method": "r²SCAN+rVV10, roughly, in the small cell", "above_the_lowest_eV": 0.0, "net_spin_μB": 0, "structure": "One Hf lies 0.31 Å outwards and 0.32 Å sideways from a site of S, with 4 Mo at 2.65 (×2), 2.83 and 3.82 Å and 6 S at 2.77 (×2), 3.08 (×2) and 3.35 (×2) Å."}, {"method": "r²SCAN+rVV10, roughly, in the small cell", "above_the_lowest_eV": 0.01, "net_spin_μB": 0, "structure": "One Hf lies 0.31 Å outwards from a site of S, with 3 Mo at 2.69 Å and 6 S at 3.04 (×2), 3.05 (×2) and 3.08 (×2) Å."}], "run_times": ["r²SCAN+rVV10 single point in our DFT code (48 atoms): 16 s on 4 vCPUs (AMD EPYC).", "r²SCAN+rVV10 rough relaxations of the search, up to eight in turn, in our DFT code, 16 runs (48 atoms): 156 to 1,670 s each on 4 vCPUs (AMD EPYC, Intel Xeon).", "relaxations with a learned potential, and not DFT (48 atoms): 13 s on one shared H100.", "relaxations with the learned potential PET-MAD, and not DFT (48 atoms): 141 s on 16 vCPUs (AMD EPYC).", "r²SCAN+rVV10 single point in our DFT code, 5 runs (108 atoms): 25 to 58 s each on 16 vCPUs (AMD EPYC, Intel Xeon).", "r²SCAN+rVV10 relaxation in our DFT code, 10 runs (108 atoms): 33 to 296 s each on 16 vCPUs (AMD EPYC, Intel Xeon).", "HSE06 single point in our DFT code (108 atoms): 13 s on one H200.", "HSE06 relaxation in our DFT code, 8 runs (108 atoms): 10 to 29 s each on one H200.", "HSE06 relaxation in our DFT code, 2 runs (108 atoms): 13 to 24 s each on one H100.", "HSE06 search for a lower electronic state in our DFT code, 2 runs (108 atoms): 33 to 47 s each on one H100.", "HSE06 search for a lower electronic state in our DFT code (108 atoms): 590 s on 32 vCPUs (AMD EPYC).", "r²SCAN+rVV10 search for a lower electronic state in our DFT code, 3 runs (108 atoms): 139 to 583 s each on 16 vCPUs (AMD EPYC, Intel Xeon).", "screened hybrid single point in our DFT code (108 atoms): 22 s on one H200.", "screened hybrid single point with a search for a lower electronic state in our DFT code, 3 runs (108 atoms): 33 to 74 s each on one H200.", "rev-vdW-DF2 single point in our DFT code (108 atoms): 21 s on 16 vCPUs (AMD EPYC).", "rev-vdW-DF2 relaxation with a search for a lower electronic state in our DFT code, 4 runs (108 atoms): 36 to 274 s each on 16 vCPUs (AMD EPYC, Intel Xeon).", "r²SCAN+rVV10 spin–orbit single point in our DFT code (108 atoms): 10 s on one H200.", "r²SCAN+rVV10 spin–orbit single point with a search for a lower electronic state in our DFT code, 3 runs (108 atoms): 15 to 25 s each on one H200.", "HSE06 search for a lower electronic state in our DFT code, 2 runs (108 atoms): 29 to 38 s each on one H200.", "screened hybrid single point with a search for a lower electronic state in our DFT code (108 atoms): 86 s on one H100."]}